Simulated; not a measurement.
{"formula": "ZnSO4·H2O", "space_group": "C2/c", "property": "quasiparticle band gap", "method": {"name": "G₀W₀ from r²SCAN with the DFT code's correction for the incomplete basis and the self-energy's off-diagonal terms, without phonons or spin–orbit coupling, but for the values that name the coupling", "program": "The DFT code, with the basis correction and the off-diagonal terms from", "known_error": "In our tests on 8 compounds of Zn, G₀W₀ from r²SCAN with the basis correction and the self-energy's diagonal alone missed 4 measured band gaps by 0.3 eV on average (by 11% in the median) and by 0.6 at worst, and was too wide in 3 and too narrow in 1. It lay from 0.13 eV below to 1.20 eV above the 4 measured optical gaps, which excitons can lower, and differed from them by 18% in the median. Spin–orbit coupling was included in those tests. This record also has the off-diagonal terms, which usually narrow the gaps of Zn's oxides. With them and with spin–orbit coupling, in 3 compounds of Zn, G₀W₀ from r²SCAN missed 3 measured band gaps by 0.2 eV on average (by 9% in the median) and by 0.3 at worst, and was too wide in 2 and too narrow in 1."}, "notes": ["For the gap with spin–orbit coupling, each band edge is moved as the coupling moves it in r²SCAN.", "Excitons absorb light below this gap: by some tens of meV in a covalent semiconductor, by up to several tenths of an eV in an oxide, and by 1 to 4 eV where molecular ions or separate groups, such as NO₂⁻ or VO₄³⁻, hold them."], "values": {"band_gap_eV": 8.19, "gap_type": "direct", "valence_top_at": "Γ", "conduction_bottom_at": "Γ", "least_direct_gap_eV": 8.19, "numerical_error_eV": 0.25, "quasiparticle_weight_at_valence_top": 0.81, "quasiparticle_weight_at_conduction_bottom": 0.86, "gap_between_the_same_states_in_r²SCAN_eV": 5.25, "gap_between_the_same_states_with_bare_exchange_eV": 16.1, "band_gap_with_spin_orbit_eV": 8.19, "least_direct_gap_with_spin_orbit_eV": 8.19}, "structure": {"cell": {"a": 6.822, "b": 7.713, "c": 7.497, "beta": 116.1}, "sites": [["Zn", "4c", 0.25, 0.25, 0], ["H", "8f", 0.0878, 0.0415, 0.7056], ["S", "4e", 0, 0.4103, 0.25], ["O", "4e", 0, 0.8837, 0.25], ["O", "8f", 0.0179, 0.3016, 0.0968], ["O", "8f", 0.1975, 0.4771, 0.8408]], "relaxed_in": "r²SCAN", "starting_structure": "a measured one from the Crystallography Open Database"}, "ground_state": {"method": "r²SCAN", "program": "dft", "energy_above_hull_meV_per_atom": 0, "band_gap_eV": 5.25, "magnetic_order": "none"}, "notes_on_the_results": {"notes": ["On 30 k-points, with the screening and the empty bands cut off at 100 eV, G₀W₀'s gap is an unconverged 7.77 eV between the two states that form the edges with the basis correction, but before the bands mix. Extrapolating the mesh, from 16 and 30 points, changes that by −0.01 eV. The DFT code's own correction for the incomplete basis, taken from two further runs on that finer mesh, one without it and one with it and with the program's own choice of bands and screening cutoff, changes it by +0.54 eV. The self-energy's off-diagonal terms, which let the bands mix, are from one more run on that mesh, and change the gap by −0.10 eV. The numerical error is about ±0.25 eV, mostly from the basis. The basis's share of that error isn't measured for this crystal, but is taken as 40% of the correction, and at least 0.25 eV. That of the mixing isn't estimated, and is left out.", "Leaving out phonons usually makes so wide a gap wider than the real one, but G₀W₀ itself can fall short here, and the two errors then partly cancel: against measured gaps with the phonons' narrowing removed, G₀W₀ from r²SCAN (with an extrapolated basis) was 0.3 eV too narrow in MgO and 0.9 in LiF.", "Where r²SCAN mixes Zn's filled 3d levels into the valence top, the off-diagonal terms can undo part of that and raise the top, though no second code has checked by how much.", "The weights Z, the gaps between the same states and any remark on the bands' order are for the states before they mix.", "The compact d levels of Zn converge very slowly with the basis in GW, so where they form a band edge, the gap rests on the DFT code's correction for that basis, and may be off by a few tenths of an eV. Its accuracy isn't established for Zn, where the error may be larger.", "Spin–orbit coupling changes r²SCAN's gap by under 0.02 eV.", "The quasiparticle equation is linearised, but for the off-diagonal terms' effect, which is the difference between its roots with and without them. The weights Z are from the runs without the basis correction.", "The DFT code gives the quasiparticle levels and their correction for the basis, and our own scripts extrapolate them in k-points and interpolate them onto a denser mesh of k-points."]}, "run_times": {"this_property": ["G₀W₀@r²SCAN quasiparticle energies with their ground state (18 atoms, 16 k-points, 452 bands, 100 eV screening cutoff): 31 s on 4 vCPUs (Intel Xeon).", "G₀W₀@r²SCAN quasiparticle energies with their ground state (18 atoms, 30 k-points, 452 bands, 100 eV screening cutoff): 21 s on 16 vCPUs (Intel Xeon).", "r²SCAN single point with band energies (18 atoms, 63 k-points, bands at 13 k-points): 13 s on 4 vCPUs (Intel Xeon).", "G₀W₀@r²SCAN quasiparticle energies without the basis correction, with their ground state (18 atoms, 30 k-points, 452 bands, 100 eV screening cutoff): 1.9 min on 4 vCPUs (Intel Xeon).", "G₀W₀@r²SCAN quasiparticle energies with the basis correction, with their ground state (18 atoms, 30 k-points, 291 bands, 101 eV screening cutoff): 2.1 min on 4 vCPUs (Intel Xeon).", "G₀W₀@r²SCAN quasiparticle energies with the basis correction and off-diagonal terms, with their ground state (18 atoms, 30 k-points, 291 bands, 101 eV screening cutoff): 95 s on 4 vCPUs (Intel Xeon).", "r²SCAN+SOC single point with band energies (18 atoms, 63 k-points, with a search for the band edges over many further k-points): 9 s on 16 vCPUs (AMD EPYC).", "Together these used 34 vCPU-minutes."]}}